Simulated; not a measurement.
{"formula": "Sr4AmTi5O15", "space_group": "C2/m", "property": "plasma frequency and Fermi velocity", "method": {"name": "r²SCAN+U (U = 1.4 eV on Ti)", "program": "The DFT code and BoltzTraP2 26.3.1", "known_error": "In our tests on 28 metals, its plasma frequencies missed the measured ones by 13% in the median and were mostly too high, most of all in the magnets Fe and FeSn, at 1.7 and 2.6 times the measured."}, "notes": ["BoltzTraP2 interpolated the bands from 600 irreducible k-points. The sums over the Fermi surface are at 300 K, without spin–orbit coupling. The plasma frequency is Drude's, unscreened. All electrons are taken to have one mean free path λ, which isn't calculated. Correlations that make electrons heavier are left out.", "In reality an actinide's 5f bands are much changed by spin–orbit coupling and by correlation, which are left out, so these figures are only a rough guide wherever those bands reach the Fermi level.", "These figures depend on the U, and this method can leave a real Mott insulator metallic.", "These are the figures of the magnetic order that is given, and can change much with that order.", "The remaining notes are on the crystal's structure and ground state.", "Nearly all the compounds of Am from which the hull is built are copies of like elements' compounds, so a missing competing phase is likelier than usual.", "A partly filled 5f shell has several states in r²SCAN, and a calculation can end in one that is up to 0.1 eV per atom above the lowest, with another gap and another ranking of the magnetic orders. In our tests against measurement, r²SCAN bound trivalent americium too weakly, by about 0.8 eV for each Am atom, and tetravalent by 0.4. So it can make americium divalent where it really isn't.", "The ground state's moments on americium are the spins alone, without the orbital moments that spin–orbit coupling brings. In trivalent americium, the usual kind, the orbital moment cancels the spin, so americium may really have no moment.", "r²SCAN puts the filled 5f levels of americium too high and the empty ones too low, which can close a gap, and then makes its magnetic order unreliable.", "r²SCAN+U can choose the wrong magnetic order, or give one to a crystal that really has none."], "caution": "Some of these results are doubtful; see the notes after them.", "structure": {"cell": {"a": 16.596, "b": 5.53, "c": 6.777, "beta": 105.79}, "sites": [["Sr", "4i", 0.2001, 0, 0.8], ["Sr", "4i", 0.3997, 0, 0.5997], ["Am", "2a", 0, 0, 0], ["Ti", "2c", 0, 0, 0.5], ["Ti", "4i", 0.2, 0, 0.3005], ["Ti", "4i", 0.3998, 0, 0.1], ["O", "2b", 0, 0.5, 0], ["O", "4f", 0.25, 0.25, 0.5], ["O", "4i", 0.0998, 0, 0.4], ["O", "4i", 0.2995, 0, 0.1979], ["O", "8j", 0.0495, 0.249, 0.7019], ["O", "8j", 0.1485, 0.2486, 0.1002]], "relaxed_in": "r²SCAN+U (U = 1.4 eV on Ti)", "starting_structure": "a guess, made by putting other elements into another crystal's structure, with its cell estimated from like compounds, by learned potentials and a fit to DFT's volumes"}, "values": {"plasma_frequency_eV": 0.9, "rms_fermi_velocity_1e5_m_per_s": 1.48, "resistivity_times_mean_free_path_1e-16_ohm_m2": 102, "lowest_plasma_frequency_eV": 0.85, "highest_plasma_frequency_eV": 0.99, "resistivity_times_mean_free_path_along_best_axis_1e-16_ohm_m2": 71.3, "resistivity_times_mean_free_path_along_worst_axis_1e-16_ohm_m2": 133, "spin_polarisation_of_current_percent": 70}, "ground_state": {"method": "r²SCAN+U", "program": "dft", "energy_above_hull_meV_per_atom": 3, "magnetic_order": "ferromagnetic", "kind_of_order_is_decided_in_this_method": false}, "notes_on_the_results": {"notes": ["The plasma frequency is 0.99 eV along b, 0.86 along a and 0.85 normal to the ab plane, with a root mean square of 0.90.", "The resistivity times λ is 71.3 × 10⁻¹⁶ Ω m² along b, 128 at 26° from the normal to the ab plane and 133 at 6° from [10−1], with a harmonic mean of 102.", "The mean plasma frequency is 0.83 eV for the majority spin and 0.35 eV for the minority spin, which add in squares. In these sums the two spins have 0.15 and 0.02 states per eV and atom, with root-mean-square velocities of 1.46 and 1.57 × 10⁵ m/s. With one relaxation time, the current's spin polarisation is 70%, in favour of the majority spin.", "In this method it has few carriers, whose number rests on a slight overlap of the bands, so these figures are only rough.", "The remaining notes are on the crystal's structure and ground state.", "The magnetic order is undecided, since the lowest states are too close to rank with confidence.", "The crystal comes out as a metal with its U, which suits insulators: a U favours moments, and an order of charges or orbitals that would open a gap can be missed.", "Spin–orbit coupling takes the ground state's density of states at the Fermi level from 0.17 to 0.25 per eV per atom."]}, "run_times": {"this_property": ["r²SCAN+U single point with band energies, 5 runs (25 atoms, 324 k-points, spin-polarised): from 91 s (bands at 80 k-points) to 7.4 min (bands at 600 k-points) on 16 vCPUs, summing to 23 min.", "BoltzTraP2, band interpolation and Boltzmann transport, 3 runs (25 atoms, 14 bands): from 3 s (80 irreducible k-points) to 5 s (600 irreducible k-points) on 4 vCPUs, summing to 12 s.", "Together these used 6.1 vCPU-hours."]}}